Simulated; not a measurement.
{"formula": "ScFe4B4", "space_group": "P2_1/m", "property": "plasma frequency and Fermi velocity", "method": {"name": "r²SCAN", "program": "The DFT code and BoltzTraP2 26.3.1", "known_error": "In our tests on 28 metals, its plasma frequencies missed the measured ones by 13% in the median and were mostly too high, most of all in the magnets Fe and FeSn, at 1.7 and 2.6 times the measured."}, "notes": ["BoltzTraP2 interpolated the bands from 2480 irreducible k-points. The sums over the Fermi surface are at 300 K, without spin–orbit coupling. The plasma frequency is Drude's, unscreened. All electrons are taken to have one mean free path λ, which isn't calculated. Correlations that make electrons heavier are left out.", "These are the figures of the magnetic order that is given, and can change much with that order.", "The remaining notes are on the crystal's structure and ground state.", "r²SCAN puts the magnetic metals Cr, Fe and Co too low in energy beside many of their compounds, so one that has been made can seem unstable, most of all where that element is among its competing phases.", "r²SCAN can give a metal moments that are too large, or that the real one lacks, and can choose the wrong order."], "caution": "The crystal's structure or ground state is in some doubt; see the notes after the results.", "values": {"plasma_frequency_eV": 2.25, "rms_fermi_velocity_1e5_m_per_s": 1.91, "resistivity_times_mean_free_path_1e-16_ohm_m2": 20.8, "lowest_plasma_frequency_eV": 1.85, "highest_plasma_frequency_eV": 2.55, "resistivity_times_mean_free_path_along_best_axis_1e-16_ohm_m2": 16.3, "resistivity_times_mean_free_path_along_worst_axis_1e-16_ohm_m2": 28.8, "spin_polarisation_of_current_percent": 2}, "structure": {"cell": {"a": 5.08, "b": 4.81, "c": 6.98, "beta": 91.1}, "sites": [["Sc", "2e", 0.2103, 0.25, 0.2628], ["Fe", "2e", 0.0021, 0.25, 0.638], ["Fe", "2e", 0.4972, 0.25, 0.599], ["Fe", "4f", 0.3024, 0.0002, 0.8909], ["B", "2e", 0.65, 0.25, 0.8559], ["B", "2e", 0.9676, 0.25, 0.9371], ["B", "4f", 0.245, 0.5717, 0.588]], "relaxed_in": "r²SCAN", "starting_structure": "a calculated one from the Alexandria database"}, "ground_state": {"method": "r²SCAN", "program": "dft", "energy_above_hull_meV_per_atom": 162, "magnetic_order": "ferrimagnetic"}, "notes_on_the_results": {"notes": ["The plasma frequency is 2.55 eV along b, 2.29 at 25° from [10−1] and 1.85 at 7° from [101], with a root mean square of 2.25.", "The resistivity times λ is 16.3 × 10⁻¹⁶ Ω m² along b, 20.7 at 26° from [10−1] and 28.8 at 8° from [101], with a harmonic mean of 20.8.", "The mean plasma frequency is 1.61 eV for the majority spin and 1.57 eV for the minority spin, which add in squares. In these sums the two spins have 0.17 and 0.34 states per eV and atom, with root-mean-square velocities of 2.37 and 1.63 × 10⁵ m/s. With one relaxation time, the current's spin polarisation is 2%, in favour of the majority spin.", "The remaining notes are on the crystal's structure and ground state.", "The crystal's relaxation moved far from the starting structure.", "The crystal's relaxation began in space group P4_2/nmc with 18 atoms in the primitive cell, and didn't keep that symmetry.", "Another structure of this formula, one from Alexandria in space group P4_2/n, lies 31 meV per atom below the crystal.", "Against the structure on which the magnetic orders were first compared, the lowest one's relaxation strains the crystal by up to 2.9% and shifts atoms by up to 0.48 Å."]}, "run_times": {"this_property": ["r²SCAN single point with band energies, 13 runs (18 atoms, 490 k-points, spin-polarised): from 30 s (bands at 413 k-points) to 87 s (bands at 442 k-points) on 16 vCPUs, summing to 13 min.", "BoltzTraP2, band interpolation and Boltzmann transport, 4 runs (18 atoms, 14 bands): from 3 s (124 irreducible k-points) to 27 s (2,480 irreducible k-points) on 4 vCPUs (AMD EPYC), summing to 40 s.", "Together these used 3.6 vCPU-hours."]}}